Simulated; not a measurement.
{"formula": "Y3RuGe2", "space_group": "Pnma", "property": "orbital make-up of the electronic states", "method": {"name": "r²SCAN, with Löwdin's projections of the states", "program": "our DFT code", "known_error": "In our tests on 61 crystals, our DFT code and VASP agreed within 0.05 eV on a centre and 1 point on a share nine times in ten, but another choice of orbitals often changes a share by 10 to 60% of itself, and typically moves a centre by 0.1 eV, or by 0.3 for an early metal's d and 0.7 for a metal's p."}, "notes": ["Our DFT code projects the states on free atoms' orbitals, made orthogonal by Löwdin's method, and our own script averages over energy, so counts and shares are approximate.", "A shell's centre is the mean energy of the middle 80% of its filled states, over all its element's atoms, and its marks are the means around their 10% and 90% points. Its count includes its share of the bonds, so a formally empty shell has one too.", "Energies are from the Fermi level, and states are counted down to −12 eV, or −17 for Y 4d, Ge 4s and Ge 4p. A shell may have gaps between its marks, so its centre is a mean and needn't be a level. Weight in a distant band can pull a mark far out, and the centre too.", "Densities of states are of both spins, and are converged to about 5%, except beside narrow peaks and in dips. Those at the Fermi level are averaged over about 0.1 eV, so beside a steep edge they take in its tail.", "The rest of the states lies in shells that aren't named, such as most elements' outer s, or in no orbital, as between the atoms. Most metals' empty p shells aren't projected on, so their neighbours' counts and shares take in part of that weight.", "The d shell of Y is wide enough to take in part of the neighbours' states, so its weight in the filled states and at the Fermi level can be too high."], "structure": {"cell": {"a": 11.731, "b": 4.185, "c": 11.241}, "sites": [["Y", "4c", 0.0562, 0.25, 0.1277], ["Y", "4c", 0.2252, 0.25, 0.7965], ["Y", "4c", 0.3789, 0.25, 0.0538], ["Ru", "4c", 0.1305, 0.25, 0.3673], ["Ge", "4c", 0.3097, 0.25, 0.4962], ["Ge", "4c", 0.4898, 0.25, 0.8123]], "relaxed_in": "r²SCAN", "starting_structure": "a calculated one from the Alexandria database"}, "values": {"filled_shells": {"Y 4d": {"electrons_per_atom": 2.0, "centre_eV": -1.91, "lower_mark_eV": -6.0, "upper_mark_eV": -0.3}, "Ru 4d": {"electrons_per_atom": 7.5, "centre_eV": -2.01, "lower_mark_eV": -3.4, "upper_mark_eV": -0.6}, "Ge 4s": {"electrons_per_atom": 1.4, "centre_eV": -8.47, "lower_mark_eV": -9.0, "upper_mark_eV": -6.3}, "Ge 4p": {"electrons_per_atom": 3.1, "centre_eV": -2.24, "lower_mark_eV": -3.8, "upper_mark_eV": -0.5}}, "states_at_the_fermi_level_per_eV_per_atom": 0.58, "mean_states_per_eV_per_atom_in_ranges_from_the_fermi_level": {"−1.5 to 0 eV": 0.81, "−0.3 to 0 eV": 0.69, "0 to 0.3 eV": 0.49, "0 to 1.5 eV": 0.58}, "shares_at_the_fermi_level_percent": {"Y 4d": 45, "Ru 4d": 24, "Ge 4p": 24, "Ge 4s": 1, "the rest": 7}, "states_at_the_fermi_level_per_eV_per_atom_of_its_element": {"Y 4d": 0.52, "Ru 4d": 0.84, "Ge 4s": 0.011, "Ge 4p": 0.41}}, "ground_state": {"method": "r²SCAN", "program": "our DFT code", "energy_above_hull_meV_per_atom": 46, "magnetic_order": "none"}, "notes_on_the_results": {"notes": ["Within 1.5 eV of the Fermi level the density of states, per eV and atom and averaged over about 0.1 eV, is highest (1.11) at −0.65 eV. It stays above half of that from −1.43 to +0.03 eV. Within 1.5 eV of the Fermi level it is lowest (0.38) at the lower end of that range."]}, "run_times": {"this_property": ["Our DFT code, r²SCAN single point with density of states (24 atoms, 108 k-points, 576-point k-mesh for the density of states): 2.1 min on 16 vCPUs (AMD EPYC)."]}}